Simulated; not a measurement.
{"material": "amorphous SiO₂/largely crystalline HfO₂ with an oxide layer of Ra, at 3.6×10¹⁴ cations/cm²", "family": "thinner and thicker dipole layers between amorphous silica and largely crystalline hafnia", "design": {"dopant": "Ra", "codopant": null, "share": 50, "cations": 4}, "added_cations_1e14_per_cm2": {"Ra": 3.63}, "method": "Learned potentials made this structure. NEP89 quenched the two films, and PET-MAD relaxed them, and then, with every mass set to 25 u, melted the middle of the stack at 5000 K, held it at 3200 K for 4.5 ps, cooled it to 1400 K in 9 ps and then to 100 K, and relaxed it. r²SCAN at 500 eV (PAW, Γ point, dipole correction) then relaxed it for up to 12 steps, towards 0.12 eV/Å. Atoms tagged 0 stayed where the potentials put them, and those tagged 2 moved as one body. The undoped stacks' and crystalline oxides' values were calculated beforehand in the DFT code, with the same PAW files. A threshold shift is the vacuum step of a blank, which is the same stack with a layer of HfO₂, less this stack's. The blank's layer has as many cations as this one. What HSE06 adds to the blank is taken from a blank with eight. No cell was tested for whether bonds still join the silica to the hafnia.", "check_against_measurements": "At this dose the method failed its check. With La, Al and Y, mean shifts from the blank were 0.165 V off, where predicting no shift gives 0.166, though the three came out in the measured order. From the stack with no layer, which wasn't the check's zero, they were 0.05 V off. The measured values were interpolated or scaled from other doses, and the other elements and quantities are unchecked at this one. No measured shift was compared for Ra.", "limits": "There is no silicon channel, gate metal or fixed charge, and the layer was put at the interface by hand. The potentials have no explicit long-range electrostatics. PET-MAD's energies favour large dipoles more than r²SCAN's do, so it probably exaggerates differences between layers. The slab's free faces can set its gap. The melt's height is fixed by an assumed volume for each oxide, which the added thickness mostly repeats.", "note": "This is one small glass. Its step scatters from glass to glass by 0.6 to 1.2 V, depending on the layer, so only the mean of many is a prediction. A state's shares are as the DFT code divides it among the atoms, and another division would give other shares.", "zero_of_the_shifts": "The blank only adds HfO₂ to HfO₂, which should shift nothing, yet its vacuum step lies 0.21 ± 0.05 V from that of the stack with no layer, for an unknown cause. So the zero of these shifts is unsure by about that much, and those from the blank were mostly more negative than the measured ones.", "threshold_shift_of_all_cells_V": {"mean": -0.875, "standard_error": 0.082, "cells": 128, "mean_from_the_stack_with_no_layer": -0.662}, "r2SCAN": {"vacuum_step_hafnia_less_silica_eV": -1.984, "slab_gap_eV": 3.684, "highest_filled_state_shares": {"O": 0.94, "Si": 0.05, "Hf": 0.0, "Ra": 0.0}, "lowest_empty_state_shares": {"O": 0.39, "Si": 0.0, "Hf": 0.61, "Ra": 0.0}, "threshold_shift_V": 0.065, "largest_force_left_eV_per_angstrom": 0.042, "dopants": {"Ra": {"effective_coordination_number": 6.38, "oxygen_bond_angstrom": 2.827, "share_of_its_oxygens_on_Si": 0.32, "share_of_its_oxygens_on_Hf": 0.68}}, "Si_O_Si_bridges": 47, "oxygens_on_one_Si": 3, "O_O_bonds": 0}, "structure_from_the_learned_potentials": {"cell_angstrom": [10.5, 10.5, 28.0], "elements": "O O O O O O O O Si O Si O O O Si O Si O O Si O Si O O Si Si Si O O O Si O O O Si O Si O O O Si O O O O O O O O Si Si Si Si O Si O O O O Si O O Si O Si O Si O O O Si Si Hf O O Hf Hf O O O O Hf O O O O O Hf O Hf O O O O Hf O O Hf O Hf O Hf O O O O O O Hf O O O O Hf Hf Hf O Hf O O Hf O O O Hf O Hf O O O Hf Hf O O Hf O Hf O O O Hf O Hf O Ra O Ra Ra O O Ra O", "tags": "00101010110110110010100000011110010101010110100010100010111100111010101121212222121221211112112121121212221122221211212211212212212211211112121111111111", "positions_angstrom": [[5.346, 7.885, 5.409], [6.791, 5.822, 5.809], [6.666, 8.856, 9.398], [0.037, 2.566, 6.625], [6.427, 5.377, 12.228], [3.437, 4.273, 8.043], [7.704, 7.542, 11.579], [1.665, 0.792, 5.656], [2.751, 9.175, 10.411], [7.075, 0.779, 10.429], [1.586, 2.216, 6.419], [7.327, 5.261, 9.815], [1.259, 9.656, 9.99], [2.336, 8.826, 7.155], [7.526, 10.226, 9.249], [0.243, 3.313, 12.068], [7.77, 0.373, 6.257], [4.191, 5.452, 5.785], [7.486, 2.834, 12.077], [1.474, 7.513, 7.631], [5.147, 1.76, 12.087], [8.383, 5.905, 6.079], [7.542, 0.557, 7.853], [5.347, 9.317, 7.605], [9.937, 8.491, 5.868], [5.214, 8.133, 8.72], [2.143, 9.734, 5.794], [8.962, 5.042, 12.42], [3.147, 0.734, 14.732], [3.747, 8.583, 9.342], [10.278, 10.236, 10.443], [5.153, 6.782, 7.804], [8.458, 3.424, 7.944], [2.47, 1.974, 11.931], [2.932, 2.97, 8.858], [2.364, 7.934, 11.462], [5.375, 6.476, 6.207], [10.18, 7.463, 11.201], [8.534, 5.994, 7.704], [1.712, 3.327, 9.865], [9.028, 3.075, 6.446], [7.026, 0.3, 13.081], [9.772, 4.701, 9.877], [8.937, 9.77, 5.958], [1.139, 5.551, 11.512], [9.098, 7.178, 5.332], [3.725, 9.862, 5.353], [1.899, 6.135, 6.852], [9.141, 9.895, 9.374], [8.52, 4.809, 8.814], [6.775, 6.35, 10.879], [2.922, 4.879, 6.613], [5.168, 9.394, 5.976], [10.449, 7.977, 7.323], [9.087, 8.217, 12.16], [0.84, 8.941, 5.09], [5.411, 7.011, 10.364], [0.142, 1.299, 10.555], [9.61, 9.754, 11.854], [1.142, 2.425, 11.084], [6.382, 10.398, 5.543], [2.355, 1.893, 7.805], [1.164, 7.0, 10.796], [4.004, 2.148, 9.777], [6.781, 1.348, 11.923], [8.192, 1.866, 5.749], [3.846, 1.422, 11.226], [2.261, 3.598, 5.821], [1.466, 7.041, 9.209], [8.988, 4.465, 5.594], [10.218, 4.718, 11.443], [7.55, 4.284, 12.8], [3.955, 2.454, 22.485], [9.174, 0.344, 18.699], [2.666, 4.208, 22.855], [9.541, 9.068, 15.489], [1.29, 4.206, 21.385], [0.167, 9.457, 21.089], [7.947, 5.95, 20.895], [7.942, 9.451, 20.894], [3.882, 1.158, 18.71], [3.952, 9.454, 22.486], [6.873, 5.93, 16.851], [5.42, 5.955, 21.088], [5.106, 7.704, 22.906], [5.211, 3.319, 16.458], [2.694, 9.455, 20.903], [2.586, 7.23, 15.849], [1.157, 7.74, 19.362], [8.301, 2.218, 18.758], [1.511, 6.133, 17.18], [7.912, 7.703, 22.847], [6.63, 0.873, 19.299], [2.851, 6.209, 14.277], [1.289, 7.707, 21.387], [7.356, 4.081, 14.395], [2.661, 0.705, 22.857], [3.72, 9.596, 18.942], [3.978, 7.562, 18.915], [3.957, 5.954, 22.483], [7.666, 9.369, 16.405], [6.541, 4.206, 21.38], [4.471, 8.139, 15.759], [10.352, 7.707, 22.91], [5.108, 4.205, 22.908], [2.664, 7.708, 22.859], [1.784, 2.065, 16.836], [1.286, 4.251, 19.256], [9.2, 9.454, 22.478], [2.697, 5.958, 20.902], [0.17, 2.457, 21.089], [5.416, 9.457, 21.09], [7.064, 1.966, 17.184], [9.202, 2.456, 22.479], [1.726, 0.214, 15.869], [0.38, 9.483, 18.779], [5.103, 0.706, 22.91], [2.18, 2.48, 18.729], [7.91, 0.707, 22.843], [10.35, 0.706, 22.907], [7.14, 4.035, 16.361], [9.77, 8.505, 17.478], [7.913, 4.208, 22.856], [5.397, 9.501, 17.866], [6.533, 0.706, 21.378], [7.944, 2.464, 20.895], [7.445, 9.617, 18.403], [0.173, 5.958, 21.094], [10.355, 4.204, 22.909], [1.256, 0.751, 19.349], [1.287, 0.706, 21.385], [9.202, 5.954, 22.481], [8.873, 3.678, 17.489], [6.704, 3.781, 19.156], [6.536, 7.706, 21.377], [9.082, 8.118, 13.77], [2.788, 5.775, 18.677], [3.603, 10.307, 11.206], [6.915, 7.79, 19.034], [2.695, 2.452, 20.903], [5.456, 7.307, 17.382], [5.418, 2.457, 21.09], [5.315, 2.578, 18.374], [3.738, 3.868, 18.684], [4.654, 7.612, 12.98], [2.192, 9.594, 17.625], [3.004, 3.583, 14.837], [9.363, 6.044, 18.526], [10.276, 0.352, 15.417], [4.01, 5.95, 17.032], [5.772, 0.379, 15.23], [1.183, 8.659, 15.37]]}, "structure_after_r2SCAN": {"cell_angstrom": [10.5, 10.5, 28.0], "elements": "O O O O O O O O Si O Si O O O Si O Si O O Si O Si O O Si Si Si O O O Si O O O Si O Si O O O Si O O O O O O O O Si Si Si Si O Si O O O O Si O O Si O Si O Si O O O Si Si Hf O O Hf Hf O O O O Hf O O O O O Hf O Hf O O O O Hf O O Hf O Hf O Hf O O O O O O Hf O O O O Hf Hf Hf O Hf O O Hf O O O Hf O Hf O O O Hf Hf O O Hf O Hf O O O Hf O Hf O Ra O Ra Ra O O Ra O", "tags": "00101010110110110010100000011110010101010110100010100010111100111010101121212222121221211112112121121212221122221211212211212212212211211112121111111111", "positions_angstrom": [[5.346, 7.885, 5.409], [6.791, 5.822, 5.809], [6.696, 8.854, 9.361], [0.037, 2.566, 6.625], [6.406, 5.433, 12.157], [3.437, 4.273, 8.043], [7.694, 7.566, 11.483], [1.665, 0.792, 5.656], [2.745, 9.208, 10.384], [7.061, 0.784, 10.398], [1.586, 2.216, 6.419], [7.314, 5.251, 9.788], [1.267, 9.7, 9.934], [2.336, 8.826, 7.155], [7.536, 10.228, 9.24], [0.256, 3.354, 12.059], [7.77, 0.373, 6.257], [4.191, 5.452, 5.785], [7.476, 2.91, 11.935], [1.474, 7.513, 7.631], [5.173, 1.74, 12.091], [8.383, 5.905, 6.079], [7.542, 0.557, 7.853], [5.347, 9.317, 7.605], [9.937, 8.491, 5.868], [5.214, 8.133, 8.72], [2.143, 9.734, 5.794], [8.968, 5.102, 12.347], [2.961, 0.891, 14.468], [3.751, 8.624, 9.326], [10.295, 10.259, 10.423], [5.153, 6.782, 7.804], [8.458, 3.424, 7.944], [2.498, 2.041, 11.91], [2.932, 2.97, 8.858], [2.357, 7.987, 11.444], [5.375, 6.476, 6.207], [10.178, 7.445, 11.124], [8.534, 5.994, 7.704], [1.701, 3.338, 9.843], [9.028, 3.075, 6.446], [7.16, 0.394, 13.058], [9.788, 4.704, 9.843], [8.937, 9.77, 5.958], [1.164, 5.569, 11.479], [9.098, 7.178, 5.332], [3.725, 9.862, 5.353], [1.899, 6.135, 6.852], [9.153, 9.924, 9.361], [8.52, 4.809, 8.814], [6.756, 6.375, 10.804], [2.922, 4.879, 6.613], [5.168, 9.394, 5.976], [10.449, 7.977, 7.323], [9.087, 8.199, 12.077], [0.84, 8.941, 5.09], [5.4, 7.039, 10.279], [0.147, 1.319, 10.586], [9.655, 9.73, 11.826], [1.151, 2.452, 11.082], [6.382, 10.398, 5.543], [2.355, 1.893, 7.805], [1.193, 7.024, 10.783], [4.017, 2.166, 9.772], [6.826, 1.391, 11.883], [8.192, 1.866, 5.749], [3.861, 1.443, 11.224], [2.261, 3.598, 5.821], [1.494, 7.055, 9.198], [8.988, 4.465, 5.594], [10.238, 4.751, 11.405], [7.547, 4.345, 12.677], [3.882, 2.677, 22.238], [9.101, 0.574, 18.465], [2.593, 4.43, 22.608], [9.4, 9.27, 15.268], [1.217, 4.429, 21.138], [0.095, 9.68, 20.841], [7.874, 6.173, 20.647], [7.869, 9.674, 20.647], [3.794, 1.373, 18.486], [3.879, 9.677, 22.238], [6.796, 6.153, 16.564], [5.348, 6.178, 20.84], [5.033, 7.928, 22.659], [5.132, 3.504, 16.237], [2.621, 9.678, 20.655], [2.514, 7.447, 15.629], [1.064, 7.971, 19.117], [8.233, 2.422, 18.519], [1.454, 6.318, 16.944], [7.839, 7.926, 22.599], [6.559, 1.083, 19.069], [2.806, 6.419, 14.087], [1.216, 7.93, 21.14], [7.363, 4.143, 14.26], [2.588, 0.928, 22.609], [3.661, 9.808, 18.701], [3.899, 7.788, 18.685], [3.885, 6.177, 22.236], [7.518, 9.544, 16.132], [6.468, 4.429, 21.133], [4.395, 8.369, 15.541], [10.279, 7.93, 22.663], [5.035, 4.428, 22.66], [2.591, 7.93, 22.611], [1.696, 2.261, 16.6], [1.206, 4.459, 19.02], [9.127, 9.677, 22.23], [2.624, 6.181, 20.654], [0.097, 2.68, 20.842], [5.343, 9.68, 20.843], [6.986, 2.155, 16.972], [9.129, 2.679, 22.231], [1.574, 0.415, 15.625], [0.314, 9.705, 18.523], [5.031, 0.929, 22.662], [2.103, 2.692, 18.468], [7.838, 0.93, 22.596], [10.278, 0.929, 22.66], [7.057, 4.222, 16.186], [9.606, 8.771, 17.284], [7.84, 4.431, 22.608], [5.323, 9.737, 17.633], [6.46, 0.93, 21.13], [7.871, 2.687, 20.647], [7.386, 9.825, 18.119], [0.1, 6.181, 20.847], [10.282, 4.427, 22.662], [1.171, 0.983, 19.112], [1.214, 0.929, 21.138], [9.129, 6.177, 22.233], [8.806, 3.871, 17.269], [6.622, 3.997, 18.912], [6.463, 7.929, 21.13], [9.045, 8.075, 13.681], [2.73, 5.977, 18.425], [3.599, 10.33, 11.201], [6.832, 8.023, 18.8], [2.623, 2.676, 20.656], [5.402, 7.535, 17.133], [5.345, 2.68, 20.842], [5.241, 2.772, 18.149], [3.657, 4.07, 18.447], [4.778, 7.82, 12.88], [2.116, 9.831, 17.394], [2.876, 3.794, 14.596], [9.35, 6.246, 18.264], [10.123, 0.551, 15.181], [3.965, 6.172, 16.822], [5.586, 0.653, 15.056], [1.051, 8.853, 15.194]]}, "run_times": ["melt and quench of 2 cells with the learned potential PET-MAD, 64 runs (152 atoms): 1,861 to 4,522 s each on 4 vCPUs (AMD EPYC, Intel Xeon).", "r²SCAN relaxation, 128 runs (152 atoms): 225 to 1,373 s each on 16 vCPUs (AMD EPYC, Intel Xeon).", "HSE06 single point, 4 runs (152 atoms): 377 to 443 s each on 16 vCPUs (AMD EPYC)."]}